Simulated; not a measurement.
{"formula": "K2AgVS4", "space_group": "Fddd", "property": "Seebeck coefficient against doping and temperature", "of": {"carriers": "electrons"}, "method": {"name": "Boltzmann equation at a constant relaxation time, on HSE06's bands with spin–orbit coupling", "program": "The DFT code and BoltzTraP2 26.3.1", "known_error": "In our only tests with gaps over 1 eV in r²SCAN, on three oxides and TiCoSb, whose gaps reach 2.2 eV, it fell short of all 14 measured coefficients, typically by a third. Our tests had bands that were fitted to HSE06's levels at fewer k-points. Our checks add no k-points between the lines that a note describes, so a value can occasionally be off by several times what they show, above all where many bands cross near an edge, as in a supercell."}, "notes": ["Each mass is that of one parabolic band with as many electrons and the same conductivity or Seebeck coefficient.", "The values without an axis are for grains of all orientations side by side.", "While one sign of carrier conducts, the coefficient depends on how the relaxation time changes with energy, and not on its length. The second set of values has scattering in proportion to the density of states, which in doped crystals missed measurements by more, nearly always falling short, and sometimes had the wrong sign.", "Doping only moves the Fermi level in the static crystal's bands, which is crude at 10²¹ per cm³. Phonon drag and polarons are left out, and whether the crystal can be so doped or so heated isn't calculated.", "The remaining notes are on the crystal's structure and ground state.", "r²SCAN+rVV10 puts Cu's and Ag's filled d levels too high, so such a compound's gap is typically 0.6 to 1.1 eV too narrow, and can close."], "caution": "Some of these results are doubtful; see the notes after them.", "values": {"net_doping_per_cm3": [1e+18, 1e+19, 1e+20, 1e+21], "seebeck_coefficient_microvolt_per_K": {"300 K": [-732, -533, -334, -134], "600 K": [-780, -582, -383, -183], "900 K": [-812, -614, -416, -217]}, "seebeck_coefficient_with_scattering_by_density_of_states_microvolt_per_K": {"300 K": [-712, -513, -314, -104], "600 K": [-749, -551, -352, -149], "900 K": [-786, -588, -390, -191]}, "seebeck_coefficient_by_axis_microvolt_per_K": {"a": {"300 K": [-730, -532, -333, -132], "600 K": [-779, -580, -382, -182], "900 K": [-811, -613, -414, -216]}, "b": {"300 K": [-735, -536, -338, -137], "600 K": [-782, -583, -384, -184], "900 K": [-814, -616, -417, -218]}, "c": {"300 K": [-729, -531, -332, -133], "600 K": [-781, -583, -384, -185], "900 K": [-813, -615, -416, -218]}}, "conductivity_over_relaxation_time_1e18_per_ohm_m_s": {"300 K": [0.0057, 0.057, 0.57, 6.1], "600 K": [0.0048, 0.048, 0.47, 4.4], "900 K": [0.0035, 0.035, 0.35, 3.2]}, "conductivity_over_relaxation_time_by_axis_1e18_per_ohm_m_s": {"a": {"300 K": [0.0082, 0.082, 0.83, 8.7], "600 K": [0.0068, 0.068, 0.67, 6.2], "900 K": [0.005, 0.05, 0.5, 4.6]}, "b": {"300 K": [0.0059, 0.059, 0.6, 6.5], "600 K": [0.0051, 0.051, 0.5, 4.7], "900 K": [0.0038, 0.038, 0.37, 3.5]}, "c": {"300 K": [0.0029, 0.029, 0.29, 3.0], "600 K": [0.0024, 0.024, 0.24, 2.2], "900 K": [0.0018, 0.018, 0.18, 1.7]}}, "fermi_level_above_the_conduction_band_bottom_eV": {"300 K": [-0.16, -0.1, -0.04, 0.04], "600 K": [-0.37, -0.25, -0.13, 0.0], "900 K": [-0.6, -0.42, -0.24, -0.06]}, "conductivity_mass_in_electron_masses": {"300 K": [5.0, 5.0, 4.9, 4.6], "600 K": [5.9, 5.9, 6.0, 6.4], "900 K": [8.0, 8.0, 8.1, 8.7]}, "seebeck_mass_in_electron_masses": {"300 K": [6.3, 6.3, 6.2, 5.2], "600 K": [4.6, 4.6, 4.6, 4.2], "900 K": [3.9, 3.9, 3.9, 3.7]}, "highest_power_factor_over_relaxation_time_1e10_W_per_m_K2_s": {"300 K": 12, "600 K": 15, "900 K": 15}, "doping_at_that_power_factor_per_cm3": {"300 K": 7e+20, "600 K": 9e+20, "900 K": 1e+21}, "seebeck_coefficient_at_that_power_factor_microvolt_per_K": {"300 K": -171, "600 K": -190, "900 K": -217}, "gap_of_these_bands_eV": 2.32}, "structure": {"origin_choice": 2, "cell": {"a": 5.765, "b": 12.811, "c": 21.943}, "sites": [["K", "16g", 0.125, 0.125, 0.443], ["Ag", "8a", 0.125, 0.125, 0.125], ["V", "8b", 0.125, 0.125, 0.625], ["S", "32h", 0.0787, 0.2733, 0.9332]], "relaxed_in": "r²SCAN+rVV10", "starting_structure": "a measured one from the Crystallography Open Database"}, "ground_state": {"method": "r²SCAN+rVV10", "program": "dft", "energy_above_hull_meV_per_atom": 0, "magnetic_order": "none"}, "notes_on_the_results": {"notes": ["HSE06's levels were calculated at every k-point. A rough fit to them, from r²SCAN's bands, served only to choose the first of those k-points.", "The bands have a gap of 2.32 eV, against a gap of 1.53 eV in r²SCAN with spin–orbit coupling.", "Within 0.3 eV of their bottom, the conduction bands have minima at Γ (one valley), at the zone-boundary point k = (0, 0, 1) (one valley, 0.01 eV higher), at a point near k = (0.35, 0.01, 0.1) (2 valleys, 0.11 eV higher), at a point near k = (0, 0, 0.5) (one valley, 0.16 eV higher) and further off at other points. Here k is in the reciprocal axes of the conventional cell. Valleys with a barrier of under 15 meV between them count as one. Where two bands cross, the interpolation can make the crossing look like a valley.", "The sums count the calculated bands' states within 1.2 eV of the band edges, with BoltzTraP2's limit on the Fermi function's argument (fd._FD_XMAX) set to 60. For the second set, our script finds the mean squared velocity at each energy in bins of 0.005 meV, on up to eight randomly shifted k-meshes.", "BoltzTraP2 interpolated the bands from 482 k-points that symmetry leaves distinct, and misses further points near the edges by about 1 meV. The crystal's lattice planes lie up to 11.0 Å apart, so each k-point near a band edge was put on a line of 16 across the zone, at right angles to those planes. As a check, the sums were repeated with lines of half as many, and with a Fourier series that is smoother from one line to the next, each time with other random shifts. That changes the given tables of Seebeck coefficients and conductivities by 3% or less, with a coefficient's size taken as at least 86 μV/K and at most 500.", "The highest power factor is sought among the dopings of 10¹⁷ to 10²¹ per cm³ that give the coefficient the carriers' own sign, and leave the Fermi level within 0.5 eV of the gap. At 900 K it is still rising at one of those limits."]}, "run_times": {"this_property": ["r²SCAN single point, 2 runs (16 atoms): 11 s (32 k-points) and 20 s (120 k-points) on 4 vCPUs (AMD EPYC).", "r²SCAN single point with band energies (16 atoms, 32 k-points, bands at 43 k-points): 10 s on 16 vCPUs (AMD EPYC).", "r²SCAN single point with band energies, 2 runs (16 atoms, 32 k-points): 15 s (bands at 26 k-points) and 16 s (bands at 28 k-points) on 4 vCPUs (AMD EPYC).", "r²SCAN+SOC single point with band energies, 5 runs (16 atoms, 32 k-points): from 22 s (bands at 24 k-points) to 33 s (bands at 50 k-points) on 16 vCPUs, summing to 2.3 min.", "Gaussian-process model of a hybrid's correction to the bands, 4 runs: 1 to 2 s each on 4 vCPUs (Intel Xeon), summing to 6 s.", "HSE06+SOC single point with band energies, 4 runs (16 atoms, 12 k-points, light settings): from 73 s (bands at 9 k-points) to 95 s (bands at 12 k-points) on 32 vCPUs (AMD EPYC), summing to 5.5 min.", "HSE06+SOC single point with band energies, 8 runs (16 atoms, 12 k-points, light settings): from 54 s (bands at 2 k-points) to 25 min (bands at 73 k-points) on 32 vCPUs (Intel Xeon), summing to 1.9 h.", "BoltzTraP2, band interpolation and Boltzmann transport, 3 runs (16 atoms, 16 bands): from 21 s to 28 s (both of those: 482 irreducible k-points) on 4 vCPUs (AMD EPYC), summing to 71 s.", "BoltzTraP2, band interpolation and search for valleys (16 atoms, 16 bands, 107 irreducible k-points): 4 s on 4 vCPUs (AMD EPYC).", "Together these used 64 vCPU-hours."]}}